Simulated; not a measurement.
{"title": "Selective deposition: H₂ [hydrogen] on what MoOCl₄ [tetrachlorooxomolybdenum] leaves on amorphous Al₂O₃ with 7.2 OH per nm²", "notation": "A star marks what is bound to the surface. Where an atom is called the face's, it may be the fragment's.", "series": [{"series": "Selective deposition: H₂ [hydrogen] on what MoOCl₄ [tetrachlorooxomolybdenum] leaves on each surface", "what_changes": "the surface"}, {"series": "Selective deposition: H₂ [hydrogen] on what each precursor leaves on amorphous Al₂O₃ with 7.2 OH per nm²", "what_changes": "the precursor"}, {"series": "Selective deposition: each co-reactant on what MoOCl₄ [tetrachlorooxomolybdenum] leaves on amorphous Al₂O₃ with 7.2 OH per nm²", "what_changes": "the co-reactant"}], "method": {"slab": "The slab was cut from a glass that the learned potential PET-MAD-S 1.6 quenched from the melt, and that r²SCAN+rVV10 relaxed to zero stress. Its lower part is held, and carries three split water molecules. That potential placed the water, and annealed the slab, and r²SCAN+rVV10 then chose among several forms. It carries the product of the fastest first reaction that was found, O–H* + MoOCl₄ → O–MoOCl₃* + HCl. For this record DFT relaxed all but the 52 held atoms of the slab's 115 (Al₃₆MoH₁₃O₆₂Cl₃), in a periodic cell of 10.36 by 10.70 Å at 90° (1.11 nm²) that is 32.5 Å high.", "dft": "Plane-wave PAW DFT, with a cutoff of 540 eV (around which the plane waves fade out), the Γ point alone, Gaussian smearing of 0.01 eV and a dipole correction. Each gas is one molecule in a box, at the same cutoff. Structures were converged on r²SCAN+rVV10's own forces, to 0.03 eV/Å unless a doubt says otherwise, by our optimiser, in which a learned potential only chooses the next point. Each energy is then a single point with a search for lower electronic states, magnetic ones included. The values in HSE06-D3(BJ), optB88-vdW, rev-vdW-DF2 and ωB97M-V are such single points on r²SCAN+rVV10's structures, and not those methods' own minima or saddles.", "search_for_poses": "The bound state is the lowest unreacted one that the searches for reactions met, so only places near the reacting sites were tried.", "search_for_reactions": "The sorts of reaction were chosen by rule, from the molecule's groups and the face's sites. Each was searched with the potential PET-MAD (PET-MAD-S 1.6, learned from r²SCAN without spin), with D3(BJ) added, from many docked starts at a few sites of each kind, by climbing from half-made bonds and by driving them. A second search with a learned potential proposed further paths. DFT followed the likeliest paths of the likeliest sorts, going by their tops and by how firmly their products are held. A product is its own path's, and a lower one may lie at another site. A saddle has a negative curvature in DFT, and was followed down on both sides. No barrier was searched for between the gas, the bound state and a path's own start. A lower path, or another reaction altogether, may exist.", "warnings": "The optimiser's points go through the program's interface for dynamics, which can warn of a trajectory's energy whenever the search jumps to an unrelated structure. A real change of electronic state at a given structure shows against its single point, and is then listed as a doubt.", "states": "All of these are r²SCAN+rVV10's, unless a key names another method. An atom's number is its place in the cell, and a bonded neighbour is any atom within about 1.3 times the sum of the covalent radii, which at a saddle can be a mere contact. Energies count from the surface before the step, with any arriving gas far away. An imaginary wavenumber is from DFT's curvature along a direction that the optimiser's model gave, so its size is a lower limit. A slab's gap and edges are those of the whole thin slab at its k-points, surface states and underside included, so they aren't the material's own. Where a molecule has no bound empty level, its LUMO is a state of its box. The dipole is the whole cell's, and is positive where its positive end is on top. Lists of vibrations hold the other atoms still, and so can give a smaller imaginary one. Positions are those of the molecule and the atoms that hold it, with the vacuum along +z."}, "known_errors": ["This method's transition states missed our check against measurements: r²SCAN+rVV10 put 18 of 19, mostly of small molecules on silicon and metals, lower against the gas than experiments do, and was off by 0.38 eV on average (76% of their mean size, or 3.7 decades in a rate at 250 °C), and rev-vdW-DF2 by 0.30 eV (59%). A second check judged r²SCAN+rVV10's mean errors by pass marks that we fixed beforehand. Its measurements are mostly of small molecules, and its desorptions mostly of weakly bound ones, near 200 K. The 55 free-energy barriers to desorption from metals were 22% off, mostly too high, which passes, but is no better than guessing one value for all (rev-vdW-DF2 was 30% off, mostly too low, and misses). Without Au and Ag r²SCAN+rVV10's error is 32%, which would miss. The 31 on bare oxides and graphite were 18% off, which passes (rev-vdW-DF2 was 29% off, and misses). The 20 prefactors of desorption were 1.5 decades off, mostly too high, which only just passes, but is no better than guessing one value for all. The 16 free-energy barriers to a first reaction on metals were 26% off, mostly too low, which misses (rev-vdW-DF2 was 26% off, mostly too low, and misses). The 14 free-energy barriers to a layer's decomposition on metals were 51% off, mostly too high, which misses, and is no better than guessing one value for all (rev-vdW-DF2 was 50% off, and misses). The worst was four times too high, in a perfect layer that left its fragments no free site, and 3 more layers gave no value. The 10 chances that a precursor reacts at a collision were 4.2 decades off, too high in 8, which misses, and is no better than guessing one value for all (rev-vdW-DF2 was 4.0 decades off, too high in 8, and misses). About half of those references are our estimates from the dose that saturates a face, whereas the calculation is for its best site. The 12 chances that H₂ or CH₄ reacts at a collision with a metal were 1.6 decades off, too high in 12, which passes (rev-vdW-DF2 was 1.0 decades off, too high in 10, and passes). The 43 full layers' densities were 27% off, which misses. On metals the outcome was right for 42 of 43 molecules that react on heating, and 18 of 27 that leave whole, which misses. Another 5 of its slowest cases hadn't ended. No rate was checked for a precursor of Mo, Ru or Hf, on a native oxide, or for any precursor on a layer.", "In r²SCAN+rVV10, 39 bound states moved by 0.02 eV on average (1% of the binding), and by 0.2 eV at most. The tops of 34 fastest reactions moved by 0.11 eV (11% of the barrier): four were lower by 0.1 to 0.5 eV, and three were higher, the worst by 0.8 and 1.2 eV. Once a slower reaction's top fell by 0.5 eV, which made it the fastest. Both searches share their potentials and their rules for sites, so they can miss the same path.", "Outside the rates, energies are electronic ones, extrapolated to no smearing, with no zero-point, thermal or entropy terms and no spin–orbit coupling. They hold for this slab and coverage, and the slab's size wasn't varied for this case.", "The face is one ideal slab, without steps, defects or impurities other than any that its description names, and it carries one such molecule in each cell.", "These are calculated steps on ideal slabs, and no forecast of whether or where a film grows, even where the methods agree. A rule that we built on such steps called 22 of 50 published cases of selective deposition rightly (44%), where always saying “no selectivity” gets 25.", "The Al₂O₃ slab isn't in its lowest form. The values here count from the slab as it was prepared, unless they say otherwise."], "doubts": ["This is one patch of 1.1 nm² of one glass, whose sites differ from each other and from other patches'."], "binding": {"value": {"quantity": "adsorption energy, which is negative where it binds. With its sign turned it's the barrier to desorption, if none lies in the way of adsorption", "eV": {"r²SCAN+rVV10": -0.13, "HSE06-D3(BJ)": -0.14, "optB88-vdW": -0.14, "rev-vdW-DF2": -0.11, "ωB97M-V": -0.15}, "agreement": "The slab's 5 methods with dispersion agree on the sign, and span 0.04 eV, or 31% of r²SCAN+rVV10's value."}, "held_by": "no bond or hydrogen bond, going by distances", "shortest_distances_Å": {"its H to the face's Al": 2.48}, "states": {"the surface alone": {"bonded_neighbours_Å": {"Al89": "O90 1.80, O71 1.84, O81 1.85, O56 1.89, O78 1.92"}, "bader_charges_e": {"Al89": 2.59}, "gap_eV": {"r²SCAN+rVV10": 1.99, "HSE06-D3(BJ)": 3.18}, "band_edges_from_the_vacuum_eV": {"r²SCAN+rVV10": {"highest_filled": -7.18, "lowest_empty": -5.19}, "HSE06-D3(BJ)": {"highest_filled": -8.06, "lowest_empty": -4.88}}, "dipole_e_Å": -0.64}, "the free molecule": {"bonded_neighbours_Å": {"H116": "H117 0.74", "H117": "H116 0.74"}, "bader_charges_e": {"H116": 0.0, "H117": 0.0}, "homo_lumo_gap_eV": {"r²SCAN+rVV10": 10.91, "HSE06-D3(BJ)": 11.49}}, "the bound molecule": {"bonded_neighbours_Å": {"Al89": "O90 1.80, O71 1.85, O81 1.86, O56 1.91, O78 1.93", "H116": "H117 0.75", "H117": "H116 0.75"}, "bader_charges_e": {"Al89": 2.6, "H116": 0.0, "H117": 0.01, "sum over the atoms from the gas": 0.0}, "gap_eV": {"r²SCAN+rVV10": 1.96, "HSE06-D3(BJ)": 3.16}, "dipole_e_Å": -0.6}}, "vibrations": {"method": "r²SCAN+rVV10, harmonic, with imaginary wavenumbers written as negative", "moving_atoms": "H2", "zero_point_energy_less_the_reactants_eV": 0.08, "wavenumbers_per_cm": [4330, 583, 268, 237, 212, 134]}, "positions_Å": "O56 -1.75 5.94 13.52; O71 -1.48 6.78 15.94; O78 -3.87 7.16 14.81; O81 -4.31 4.72 14.91; Al89 -2.71 5.65 15.14; O90 -1.71 4.17 15.36; H116 -3.14 5.63 17.59; H117 -3.80 5.33 17.39"}, "reactions": [{"sort": "transfer of its hydrogen to the fragment's Cl", "equation": "MoOCl₃* + H₂ → MoHOCl₂* + HCl", "reacting_bonds": {"where_the_path's_search_began": "at the grafted Mo, with the molecule's hydrogen going straight to the Cl", "bonds_to_form": ["H117–Cl114", "Mo111–H116"], "bonds_to_break": ["H116–H117"], "bonds_free_to_break_or_stay": ["Mo111–Cl114"]}, "outcome": "One saddle was found on the path.", "values": [{"quantity": "barrier, from the bound molecule to the highest saddle", "eV": {"r²SCAN+rVV10": 1.04, "HSE06-D3(BJ)": 1.09, "optB88-vdW": 1.07, "rev-vdW-DF2": 0.99, "ωB97M-V": 1.12}, "agreement": "The slab's 5 methods with dispersion span 0.13 eV, or 13% of r²SCAN+rVV10's value."}, {"quantity": "energy of the highest saddle, from the reactants apart", "eV": {"r²SCAN+rVV10": 0.91, "HSE06-D3(BJ)": 0.94, "optB88-vdW": 0.94, "rev-vdW-DF2": 0.89, "ωB97M-V": 0.97}, "agreement": "The slab's 5 methods with dispersion agree on the sign, and span 0.08 eV, or 9% of r²SCAN+rVV10's value."}, {"quantity": "reaction energy with all the products on the surface, from the reactants apart", "eV": {"r²SCAN+rVV10": 0.63, "HSE06-D3(BJ)": 0.52, "optB88-vdW": 0.71, "rev-vdW-DF2": 0.64, "ωB97M-V": 0.52}, "agreement": "The slab's 5 methods with dispersion agree on the sign, and span 0.19 eV, or 30% of r²SCAN+rVV10's value."}, {"quantity": "reaction energy with the by-product in the gas, from the reactants apart", "eV": {"r²SCAN+rVV10": 1.03, "HSE06-D3(BJ)": 0.84, "optB88-vdW": 1.11, "rev-vdW-DF2": 0.99, "ωB97M-V": 0.74}, "agreement": "The slab's 5 methods with dispersion agree on the sign, and span 0.37 eV, or 36% of r²SCAN+rVV10's value."}, {"quantity": "desorption energy of the by-product, which includes the surface's relaxation afterwards, with no barrier searched for", "eV": {"r²SCAN+rVV10": 0.39, "HSE06-D3(BJ)": 0.32, "optB88-vdW": 0.4, "rev-vdW-DF2": 0.35, "ωB97M-V": 0.22}, "agreement": "The slab's 5 methods with dispersion agree on the sign, and span 0.18 eV, or 46% of r²SCAN+rVV10's value."}], "states": [{"state": "the path's start", "is": "a minimum", "energy_eV": 0.11, "lengths_Å": {"H117–Cl114": 3.13, "Mo111–H116": 4.26, "H116–H117": 0.74, "Mo111–Cl114": 2.34}}, {"state": "the saddle", "is": "a saddle", "energy_eV": 0.91, "lengths_Å": {"H117–Cl114": 2.04, "Mo111–H116": 2.1, "H116–H117": 0.8, "Mo111–Cl114": 3.75}, "angles_deg": {"H116–H117–Cl114": 175, "Mo111–Cl114–H117": 33, "H117–H116–Mo111": 95, "Cl114–Mo111–H116": 49}, "imaginary_wavenumber_per_cm": 230, "bonded_neighbours_Å": {"Mo111": "O112 1.66, O106 1.74, H116 2.10, Cl115 2.27, Cl113 2.29", "Cl114": "Al89 2.28", "H116": "H117 0.80, Mo111 2.10", "H117": "H116 0.80"}, "bader_charges_e": {"Mo111": 2.49, "Cl114": -0.77, "H116": -0.18, "H117": 0.19}, "gap_eV": {"r²SCAN+rVV10": 1.7, "HSE06-D3(BJ)": 2.81}, "dipole_e_Å": -0.2, "other_bonds_since_the_reactants": "Al89–Cl114 formed, and O56–Al89 parted"}, {"state": "the path's end", "is": "a minimum", "energy_eV": 0.63, "lengths_Å": {"H117–Cl114": 1.33, "Mo111–H116": 1.74, "H116–H117": 1.44, "Mo111–Cl114": 4.09}, "bonded_neighbours_Å": {"Mo111": "O112 1.67, O106 1.79, H116 1.74, Cl115 2.30, Cl113 2.34", "Cl114": "H117 1.33, Al89 2.66", "H116": "Mo111 1.74", "H117": "Cl114 1.33"}, "bader_charges_e": {"Mo111": 2.41, "Cl114": -0.4, "H116": -0.32, "H117": 0.35}, "gap_eV": {"r²SCAN+rVV10": 2.48, "HSE06-D3(BJ)": 3.76}, "dipole_e_Å": -0.62, "other_bonds_since_the_reactants": "Al89–Cl114 formed"}, {"state": "the surface after the step", "is": "a minimum", "lengths_Å": {"Mo111–H116": 1.69}, "bonded_neighbours_Å": {"Mo111": "O112 1.67, O106 1.81, H116 1.69, Cl115 2.31, Cl113 2.35", "H116": "Mo111 1.69"}, "bader_charges_e": {"Mo111": 2.38, "H116": -0.25}, "gap_eV": {"r²SCAN+rVV10": 2.69, "HSE06-D3(BJ)": 3.7}, "band_edges_from_the_vacuum_eV": {"r²SCAN+rVV10": {"highest_filled": -7.4, "lowest_empty": -4.71}, "HSE06-D3(BJ)": {"highest_filled": -8.03, "lowest_empty": -4.34}}, "dipole_e_Å": -0.8}, {"state": "the leaving gas", "is": "a molecule of HCl", "lengths_Å": {"H117–Cl114": 1.28}, "bonded_neighbours_Å": {"Cl114": "H117 1.28", "H117": "Cl114 1.28"}, "bader_charges_e": {"Cl114": -0.29, "H117": 0.29}, "homo_lumo_gap_eV": {"r²SCAN+rVV10": 7.77, "HSE06-D3(BJ)": 8.29}}], "vibrations_at_its_top": {"method": "r²SCAN+rVV10, harmonic, with imaginary wavenumbers written as negative", "moving_atoms": "H2Cl2", "zero_point_energy_less_the_reactants_eV": 0.13, "wavenumbers_per_cm": [3401, 1104, 755, 683, 596, 350, 252, 160, 117, 109, 104, -201]}, "positions_Å": {"the saddle": "Al89 -2.82 5.65 15.54; O106 -0.32 2.52 17.16; Mo111 -0.48 3.57 18.55; O112 0.56 2.97 19.69; Cl113 -2.46 2.73 19.33; Cl114 -3.52 5.59 17.71; Cl115 0.68 5.38 17.84; H116 -1.35 5.23 19.50; H117 -1.93 5.32 18.96", "the surface after the step": "O106 -0.24 2.65 17.21; Mo111 -0.25 4.01 18.41; O112 0.20 3.60 19.96; Cl113 -2.58 3.94 18.63; Cl115 1.59 5.21 17.69; H116 -0.80 5.60 18.33"}}, {"sort": "transfer of its hydrogen to the fragment's O", "equation": "MoOCl₃* + H₂ → MoHCl₃(OH)*", "reacting_bonds": {"where_the_path's_search_began": "at the grafted Mo, with the molecule's hydrogen going straight to the O", "bonds_to_form": ["H117–O112", "Mo111–H116"], "bonds_to_break": ["H116–H117"]}, "outcome": "One saddle was found on the path. The product has a lower form, which a learned potential found and DFT relaxed, and the way to it wasn't calculated. The reaction energy is that form's.", "values": [{"quantity": "barrier, from the bound molecule to the highest saddle", "eV": {"r²SCAN+rVV10": 1.95, "HSE06-D3(BJ)": 2.08, "optB88-vdW": 2.04, "rev-vdW-DF2": 1.92, "ωB97M-V": 2.13}, "agreement": "The slab's 5 methods with dispersion span 0.21 eV, or 11% of r²SCAN+rVV10's value."}, {"quantity": "energy of the highest saddle, from the reactants apart", "eV": {"r²SCAN+rVV10": 1.81, "HSE06-D3(BJ)": 1.94, "optB88-vdW": 1.9, "rev-vdW-DF2": 1.82, "ωB97M-V": 1.98}, "agreement": "The slab's 5 methods with dispersion agree on the sign, and span 0.17 eV, or 9% of r²SCAN+rVV10's value."}, {"quantity": "reaction energy with all the products on the surface, from the reactants apart", "eV": {"r²SCAN+rVV10": 0.35, "HSE06-D3(BJ)": 0.29, "optB88-vdW": 0.52, "rev-vdW-DF2": 0.43, "ωB97M-V": 0.3}, "agreement": "The slab's 5 methods with dispersion agree on the sign, and span 0.23 eV, or 66% of r²SCAN+rVV10's value."}], "states": [{"state": "the saddle", "is": "a saddle", "energy_eV": 1.81, "lengths_Å": {"H117–O112": 1.15, "Mo111–H116": 1.87, "H116–H117": 1.22}, "angles_deg": {"H116–H117–O112": 134, "H117–H116–Mo111": 74}, "imaginary_wavenumber_per_cm": 1342, "bonded_neighbours_Å": {"Mo111": "O106 1.77, O112 1.79, H116 1.87, H117 1.93, Cl113 2.31, Cl115 2.34, Cl114 2.42", "O112": "H117 1.15, Mo111 1.79", "H116": "Mo111 1.87", "H117": "O112 1.15, Mo111 1.93"}, "bader_charges_e": {"Mo111": 2.48, "O112": -0.86, "H116": -0.33, "H117": 0.46, "sum over the atoms from the gas": 0.13}, "gap_eV": {"r²SCAN+rVV10": 1.59, "HSE06-D3(BJ)": 2.76}, "dipole_e_Å": -0.48}, {"state": "the settled product", "bonded_neighbours_Å": {"Mo111": "H116 1.65, O106 1.77, O112 1.84, Cl115 2.30, Cl113 2.37, Cl114 2.51", "O112": "H117 1.02, Mo111 1.84", "H116": "Mo111 1.65", "H117": "O112 1.02"}, "bader_charges_e": {"Mo111": 2.36, "O112": -1.08, "H116": -0.11, "H117": 0.65}, "gap_eV": {"r²SCAN+rVV10": 2.26, "HSE06-D3(BJ)": 3.27}, "dipole_e_Å": -0.83}]}], "rates": {"about": "Rates are by transition-state theory, from each named method's energies on r²SCAN+rVV10's structures, with a value for each temperature. The spread is the range of the methods' logarithms. rev-vdW-DF2 and optB88-vdW are close kin, so their agreement shows little. Gases are ideal, with their translation, rigid rotation, symmetry number and spin. Calculated vibrations are r²SCAN+rVV10's harmonic ones, of the whole molecule and of the surface's light atoms that it engages. A small imaginary one counts as real, and any under 50 cm⁻¹ is raised to that. Estimated vibrations come from a rule of ours, which turns a gas's rigid motions into soft vibrations and is fitted to calculated ones, so their prefactors are only typical ones. On 919 calculated states, most of them outside that fit, it misses the free energy's thermal part by 12% on average (about 13-fold in a rate at 280 °C), and by far more with bulky ligands, so it's shifted to match a like calculated state where there is one. Where H₂ meets a precursor's fragment, the estimate for a top or an added product is instead the median of the like calculated ones, which misses those by 7% on average. Every site is taken to cover 0.2 nm², to match the calculated one, to ignore its neighbours and to trap each molecule that strikes it while it's empty. Desorption follows from that by detailed balance. “At once” marks a constant over kT/h, about 10¹³ s⁻¹, where this theory fails and no spread is given. A reaction's rate is how fast an unreacted site is converted for good, if that were its only reaction. A product can fall back until its by-product leaves, or until a further step uses it up, which is assumed to take a second. Only the time that a site spends unreacted is counted, so a rate can exceed that step's. The rate includes the wait for a molecule, so it can't exceed the collisions, and methods that all reach that limit may still differ on the barrier. Tunnelling, other conformers and a weakly bound molecule's free gliding are left out, so the spread isn't the whole error. These are single steps on an ideal face, and not rates of growth.", "celsius": [150, 250, 350, 450], "gas_pressure_Pa": 10, "log10_collisions_with_a_site_per_second": [5.3, 5.2, 5.2, 5.1], "the_whole_molecule": {"vibrations": "calculated", "entropy_of_adsorption_J_per_mol_K_at_250_C_and_1_bar": -89, "desorption": {"log10_rate_constant_per_second": {"r²SCAN+rVV10": ["at once", "at once", "at once", "at once"], "rev-vdW-DF2": ["at once", "at once", "at once", "at once"], "optB88-vdW": ["at once", "at once", "at once", "at once"], "HSE06-D3(BJ)": ["at once", "at once", "at once", "at once"], "ωB97M-V": ["at once", "at once", "at once", "at once"]}}, "log10_share_of_sites_taken_if_it_did_not_react": {"r²SCAN+rVV10": [-8.0, -8.1, -8.2, -8.2], "rev-vdW-DF2": [-8.2, -8.3, -8.4, -8.4], "optB88-vdW": [-7.9, -8.1, -8.1, -8.2], "HSE06-D3(BJ)": [-7.8, -8.0, -8.1, -8.1], "ωB97M-V": [-7.8, -8.0, -8.1, -8.1], "spread": [0.4, 0.3, 0.3, 0.3]}}, "reactions": [{"equation": "MoOCl₃* + H₂ → MoHOCl₂* + HCl", "vibrations": "calculated", "over_its_transition_state_from_the_bound_molecule": {"log10_prefactor_per_second_at_250_C": 11.1, "arrhenius_activation_energy_eV_at_250_C": {"r²SCAN+rVV10": 1.04, "rev-vdW-DF2": 0.99, "optB88-vdW": 1.07, "HSE06-D3(BJ)": 1.08, "ωB97M-V": 1.11}, "log10_rate_constant_per_second": {"r²SCAN+rVV10": [-1.3, 1.1, 2.7, 3.9], "rev-vdW-DF2": [-0.7, 1.6, 3.1, 4.2], "optB88-vdW": [-1.6, 0.8, 2.5, 3.7], "HSE06-D3(BJ)": [-1.8, 0.7, 2.3, 3.5], "ωB97M-V": [-2.1, 0.4, 2.1, 3.3], "spread": [1.4, 1.2, 1.0, 0.9]}}, "log10_reverse_rate_constant_per_second": {"r²SCAN+rVV10": [9.0, 9.7, 10.2, 10.5], "rev-vdW-DF2": [9.4, 10.0, 10.4, 10.7], "optB88-vdW": [9.6, 10.2, 10.5, 10.8], "HSE06-D3(BJ)": [7.2, 8.2, 8.9, 9.5], "ωB97M-V": [6.9, 8.0, 8.7, 9.3], "spread": [2.7, 2.2, 1.8, 1.5]}, "desorption_of_its_by_product": {"log10_prefactor_per_second_at_250_C": 15.4, "arrhenius_activation_energy_eV_at_250_C": {"r²SCAN+rVV10": 0.34, "rev-vdW-DF2": 0.3, "optB88-vdW": 0.35, "HSE06-D3(BJ)": 0.27}, "log10_rate_constant_per_second": {"r²SCAN+rVV10": [11.4, 12.2, 12.7, 13.0], "rev-vdW-DF2": [11.8, 12.5, 13.0, "at once"], "optB88-vdW": [11.3, 12.1, 12.6, 13.0], "HSE06-D3(BJ)": [12.2, 12.8, "at once", "at once"], "ωB97M-V": ["at once", "at once", "at once", "at once"]}}, "log10_chance_that_a_colliding_molecule_reacts_before_it_leaves": {"r²SCAN+rVV10": [-14.5, -12.2, -10.6, -9.5], "rev-vdW-DF2": [-14.2, -12.0, -10.4, -9.3], "optB88-vdW": [-14.8, -12.5, -10.9, -9.7], "HSE06-D3(BJ)": [-14.9, -12.5, -10.9, -9.7], "ωB97M-V": [-15.2, -12.8, -11.1, -9.9], "spread": [1.0, 0.8, 0.7, 0.6]}, "log10_rate_per_site_per_second_if_it_were_the_only_reaction": {"r²SCAN+rVV10": [-9.2, -7.0, -5.5, -4.4], "rev-vdW-DF2": [-8.9, -6.8, -5.3, -4.2], "optB88-vdW": [-9.5, -7.2, -5.7, -4.5], "HSE06-D3(BJ)": [-9.6, -7.3, -5.7, -4.6], "ωB97M-V": [-9.9, -7.6, -5.9, -4.8], "spread": [1.0, 0.8, 0.6, 0.6]}}, {"equation": "MoOCl₃* + H₂ → MoHCl₃(OH)*", "note": "By r²SCAN+rVV10 at 350 °C its product mostly falls back, so its rate rests on the assumed further step, and would be higher if that is quicker.", "vibrations": "calculated and estimated", "over_its_transition_state_from_the_bound_molecule": {"log10_prefactor_per_second_at_250_C": 11.2, "log10_rate_constant_per_second": {"r²SCAN+rVV10": [-11.6, -7.2, -4.3, -2.2], "rev-vdW-DF2": [-11.3, -7.0, -4.1, -2.0], "optB88-vdW": [-12.7, -8.1, -5.0, -2.8], "HSE06-D3(BJ)": [-13.2, -8.5, -5.4, -3.1], "ωB97M-V": [-13.8, -9.0, -5.8, -3.4], "spread": [2.5, 2.0, 1.7, 1.4]}}, "log10_rate_per_site_per_second_if_it_were_the_only_reaction": {"r²SCAN+rVV10": [-19.6, -15.6, -14.6, -14.0], "rev-vdW-DF2": [-19.6, -16.2, -15.3, -14.6], "optB88-vdW": [-20.6, -17.1, -16.0, -15.2], "HSE06-D3(BJ)": [-21.0, -16.5, -14.2, -13.6], "ωB97M-V": [-21.6, -17.0, -14.4, -13.7], "spread": [2.0, 1.5, 1.8, 1.6]}}]}, "notes_on_the_results": {"doubts": ["The fragment is taken as given. By r²SCAN+rVV10 at 250 °C and 10 Pa it forms at 10^4.2 s⁻¹ for each site."]}, "run_times": ["r²SCAN+rVV10 relaxation, with the learned potential PET-MAD choosing the steps, 10 runs (115 to 117 atoms): 41 to 81 s each on 16 vCPUs (AMD EPYC, Intel Xeon).", "r²SCAN+rVV10 single point, with a search for lower electronic states, 16 runs (115 to 117 atoms): 49 to 282 s each on 16 vCPUs (AMD EPYC, Intel Xeon).", "r²SCAN+rVV10 relaxation of a molecule in the DFT code, with the learned potential PET-MAD choosing the steps, 2 runs (2 atoms): 13 s each on 8 vCPUs (AMD EPYC).", "r²SCAN+rVV10 single point of a molecule in the DFT code, with a search for lower electronic states, 2 runs (2 atoms): 11 to 18 s each on 8 vCPUs (AMD EPYC).", "search for the step's paths with the learned potential PET-MAD and D3(BJ), 2 runs (117 atoms): 2,306 to 2,830 s each on 16 vCPUs (AMD EPYC).", "first guesses at the step's saddles with the learned potential PET-MAD and D3(BJ), 2 runs (117 atoms): 397 to 549 s each on 16 vCPUs (AMD EPYC).", "searches for saddles and their ends with a learned potential, and not DFT, 6 runs (117 atoms): 22 to 91 s each on one shared H100.", "turning groups about their bonds, with no energies, 2 runs: 2 s each on 4 vCPUs (Intel Xeon).", "checks of the proposed structures with the learned potential PET-MAD and D3(BJ), 2 runs (117 atoms): 220 to 280 s each on 8 vCPUs (Intel Xeon).", "r²SCAN+rVV10 search for saddles and their ends in the DFT code, with the learned potential PET-MAD choosing the steps, 2 runs (117 atoms): 746 to 1,212 s each on 32 vCPUs (AMD EPYC).", "anneals by molecular dynamics, and relaxations with a learned potential, and not DFT, 2 runs (115 to 117 atoms): 49 to 59 s each on one shared H100.", "rev-vdW-DF2 single point of a molecule in the DFT code, with a search for lower electronic states, 2 runs (2 atoms): 10 to 39 s each on 8 vCPUs (AMD EPYC, Intel Xeon).", "optB88-vdW single point of a molecule in the DFT code, with a search for lower electronic states, 2 runs (2 atoms): 10 to 35 s each on 8 vCPUs (AMD EPYC, Intel Xeon).", "HSE06-D3(BJ) single point of a molecule in the DFT code, with a search for lower electronic states, 2 runs (2 atoms): 9 to 37 s each on 8 vCPUs (AMD EPYC, Intel Xeon).", "ωB97M-V single point of a molecule in the DFT code, with a search for lower electronic states, 2 runs (2 atoms): 25 to 81 s each on 8 vCPUs (AMD EPYC, Intel Xeon).", "rev-vdW-DF2 single point, with a search for lower electronic states, 3 runs (115 to 117 atoms): 30 to 86 s each on 16 vCPUs (AMD EPYC, Intel Xeon).", "optB88-vdW single point, with a search for lower electronic states, 3 runs (115 to 117 atoms): 32 to 56 s each on 16 vCPUs (AMD EPYC).", "HSE06-D3(BJ) single point, with a search for lower electronic states, 3 runs (115 to 117 atoms): 14 to 17 s each on one H100.", "ωB97M-V single point, with a search for lower electronic states, 3 runs (115 to 117 atoms): 25 to 33 s each on one H100.", "rev-vdW-DF2 single points on 4 structures in the DFT code, with a search for lower electronic states (117 atoms): 133 s on 16 vCPUs (AMD EPYC).", "optB88-vdW single points on 4 structures in the DFT code, with a search for lower electronic states (117 atoms): 128 s on 16 vCPUs (AMD EPYC).", "HSE06-D3(BJ) single points on 4 structures in the DFT code, with a search for lower electronic states (117 atoms): 55 s on one H100.", "ωB97M-V single points on 4 structures in the DFT code, with a search for lower electronic states (117 atoms): 90 s on one H100.", "rev-vdW-DF2 single points on 3 structures in the DFT code, with a search for lower electronic states (117 atoms): 101 s on 16 vCPUs (AMD EPYC).", "optB88-vdW single points on 3 structures in the DFT code, with a search for lower electronic states (117 atoms): 180 s on 16 vCPUs (Intel Xeon).", "HSE06-D3(BJ) single points on 3 structures in the DFT code, with a search for lower electronic states (117 atoms): 41 s on one H100.", "ωB97M-V single points on 3 structures in the DFT code, with a search for lower electronic states (117 atoms): 76 s on one H100.", "r²SCAN+rVV10 force constants by finite differences in the DFT code, 6 runs (115 to 117 atoms): 55 to 208 s each on 16 vCPUs (AMD EPYC).", "r²SCAN+rVV10 force constants by finite differences in the DFT code, 2 runs (2 atoms): 25 to 59 s each on 8 vCPUs (AMD EPYC, Intel Xeon)."]}